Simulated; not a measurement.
{"formula": "RbTi2(PO4)3", "space_group": "R-3c", "property": "large polarons", "method": {"name": "r²SCAN, by Fröhlich's model and Feynman's solution of it, from the band masses, the Born charges and the vibrations at Γ", "program": "dft", "known_error": "In our tests on six simple semiconductors and halides, the electrons' coupling lay within 20% of the value that follows from measurements in five (listed by Devreese, arXiv:cond-mat/0004497) and was half of it in CuCl (whose measured phonon we took from memory), and holes, edges of d or f bands and compounds of Pb, Bi or Po weren't tested."}, "notes": ["Masses are in electron masses, at the polar phonons' energy from each band edge, and α is the Fröhlich coupling. The model leaves out short-range forces, which can trap a carrier whatever its α.", "Here k is in the reciprocal vectors of the cell that is given.", "The remaining notes are on the crystal's structure and ground state.", "In a wide-gap oxide of Ti, V, Nb, Ta, Mo or W, the gap in r²SCAN is typically 0 to 15% below the measured edge of absorption, by our tests."], "values": {"electron_frohlich_coupling": null, "electron_polaron_binding_meV": null, "electron_polaron_mass_m_e": null, "hole_frohlich_coupling": 4.52, "hole_polaron_binding_meV": 416, "hole_polaron_mass_m_e": null, "mean_longitudinal_polar_phonon_meV": 86}, "structure": {"cell": {"a": 8.335, "c": 23.659}, "sites": [["Rb", "6b", 0, 0, 0], ["Ti", "12c", 0, 0, 0.1511], ["P", "18e", 0.2794, 0, 0.25], ["O", "36f", 0.0314, 0.2011, 0.898], ["O", "36f", 0.0657, 0.2121, 0.1995]], "relaxed_in": "r²SCAN", "starting_structure": "a measured one from the Crystallography Open Database"}, "ground_state": {"method": "r²SCAN", "program": "dft", "energy_above_hull_meV_per_atom": 0, "magnetic_order": "none"}, "notes_on_the_results": {"notes": ["ε∞ is 3.63 and ε₀ is 14.7, and 1/ε∞ − 1/ε₀, as a mean over directions, is 0.208. The longitudinal polar modes that screen most lie between 61 and 146 meV.", "Electrons, at a point near k = (0, 0, 0.9): the conductivity mass is 9.1, and α uses ⟨√m⟩² = 6.1. Summed over the polar modes, α is 6.74, and with a mean phonon of 86 meV the length √(ħ/2mω) is 2.7 Å. The polaron is bound by 663 meV, and its mass is 110. By direction and band, the masses run from about 3.9 to 13 or more, so one mass stands for them only roughly. The polaron's binding and mass are unsure, since so strongly coupled a carrier may well trap itself and hop, which a large polaron's model doesn't describe. The conductivity mass and the polaron's mass are unsure, since they depend on how the band is interpolated and averaged between the calculated directions. None of these numbers for the electrons counts as a value, since in some directions their band turns back short of the energy at which its mass is fitted, so that the fitted masses jump from one direction to the next, and since in r²SCAN another valley at a point near k = (0.36, 0.36, 0), or a flat stretch of the band, lies within 0.05 eV of their edge, and the model leaves that out.", "Holes, at Γ: the conductivity mass is 3.9, and α uses ⟨√m⟩² = 2.8. Summed over the polar modes, α is 4.52, and with a mean phonon of 86 meV the length √(ħ/2mω) is 4.0 Å. The polaron is bound by 416 meV, and its mass is 15. With the band's anisotropy, the coupling adds to the polaron's mass, to first order, as α = 5.24 would in a round band. By direction and band, the masses run from about 1.5 to 5.5 or more, so one mass stands for them only roughly. So heavy a carrier, with so short a length, may really be a small polaron, which this model doesn't describe. Many carriers would lie further from the edge than the band was followed, so the conductivity mass and the polaron's mass are rough. The band is no ellipsoid, and by a rough estimate its warping could change the polaron's mass by over a fifth. So the polaron's mass counts as no value.", "Each band within 0.12 eV of an edge is calculated out to 0.4 Å⁻¹ from it, and interpolated smoothly between the calculated directions. The conductivity mass is from the carriers' mean squared speed in those bands, by Boltzmann's weights. Their kT is set to two fifths of the phonons' energy, so that a parabolic band's current would be carried at that energy.", "For the coupling and the range of masses, a band is taken as a parabola in each direction, which understates α and the polaron's mass where it flattens further out. Where it doesn't reach the phonons' energy, the parabola is fitted where it comes nearest to that, and is rough. In the coupling, a split-off band counts by its Boltzmann factor at 300 K, or is left out if it's over 0.04 eV away and flat in some direction. A polaron's mass is the conductivity mass times the factor that Feynman's whole solution gives for the ellipsoid that best fits its band."]}, "run_times": {"this_property": ["r²SCAN DFPT Γ-point phonons, permittivity and Born charges with their ground state (36 atoms, 25 k-points, further k-points of its own for the field's response): 67 s on 16 vCPUs (AMD EPYC).", "r²SCAN single point with band energies, 4 runs (36 atoms, 25 k-points): from 9 s (bands at 15 k-points) to 20 s (bands at 70 k-points) on 16 vCPUs (AMD EPYC), summing to 56 s.", "r²SCAN single point with band energies (36 atoms, 25 k-points, bands at 8 k-points): 14 s on 4 vCPUs (AMD EPYC).", "Together these used 34 vCPU-minutes."]}}